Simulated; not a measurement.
{"formula": "NaTlCl4", "space_group": "I4_1/a", "property": "orbital make-up of the electronic states", "method": {"name": "r²SCAN+rVV10, with Löwdin's projections of the states", "program": "our DFT code", "known_error": "In our tests on 61 crystals, our DFT code and VASP agreed within 0.05 eV on a centre and 1 point on a share nine times in ten, but another choice of orbitals often changes a share by 10 to 60% of itself, and typically moves a centre by 0.1 eV, or by 0.3 for an early metal's d and 0.7 for a metal's p."}, "notes": ["Our DFT code projects the states on free atoms' orbitals, made orthogonal by Löwdin's method, and our own script averages over energy, so counts and shares are approximate.", "A shell's centre is the mean energy of the middle 80% of its filled states, over all its element's atoms, and its marks are the means around their 10% and 90% points. Its count includes its share of the bonds, so a formally empty shell has one too.", "Energies are from the valence-band top, and states are counted down to −17 eV. A shell may have gaps between its marks, so its centre is a mean and needn't be a level. Weight in a distant band can pull a mark far out, and the centre too.", "The shares of the highest filled and the lowest empty state are means over any states that are degenerate with them. Those within 0.3 eV can differ, since a flatter band nearby can outweigh that state.", "The rest of the states lies in shells that aren't named, such as most elements' outer s, or in no orbital, as between the atoms. Most metals' empty p shells aren't projected on, so their neighbours' counts and shares take in part of that weight.", "These states are calculated without spin–orbit coupling, which would split Tl 6p.", "The remaining notes are on the crystal's structure and ground state.", "The gap of a halide in r²SCAN+rVV10 is typically 25 to 35% too narrow, by our tests."], "caution": "The crystal's structure or ground state is in some doubt; see the notes after the results.", "values": {"filled_shells": {"Tl 6s": {"electrons_per_atom": 1.0, "centre_eV": -5.7, "lower_mark_eV": -13.2, "upper_mark_eV": -4.7}, "Tl 6p": {"electrons_per_atom": 1.3, "centre_eV": null, "lower_mark_eV": null, "upper_mark_eV": -1.5}, "Cl 3p": {"electrons_per_atom": 5.5, "centre_eV": -1.14, "lower_mark_eV": -3.0, "upper_mark_eV": -0.2}}, "shares_within_0.3_eV_of_the_valence_band_top_percent": {"Cl 3p": 99, "the rest": 1}, "shares_within_0.3_eV_of_the_conduction_band_bottom_percent": {"Cl 3p": 42, "Tl 6s": 41, "the rest": 17}, "shares_of_the_highest_filled_state_percent": {"Cl 3p": 99, "the rest": 1}, "shares_of_the_lowest_empty_state_percent": {"Tl 6s": 40, "Cl 3p": 38, "the rest": 21}}, "structure": {"origin_choice": 2, "cell": {"a": 6.544, "c": 14.492}, "sites": [["Na", "4a", 0, 0.25, 0.125], ["Tl", "4b", 0, 0.25, 0.625], ["Cl", "16f", 0.1907, 0.0132, 0.2887]], "relaxed_in": "r²SCAN+rVV10", "starting_structure": "a calculated one from the Alexandria database"}, "ground_state": {"method": "r²SCAN+rVV10", "program": "our DFT code", "energy_above_hull_meV_per_atom": 10, "magnetic_order": "none"}, "notes_on_the_results": {"notes": ["Part of Tl 6p lies far down, among the s bands, which pull its lower mark down to −13.9 eV, and can pull its centre too, which comes out at −6.08 eV, so neither is given as a value.", "The remaining notes are on the crystal's structure and ground state.", "Learned potentials relaxed some other structures of this formula and put them higher, and DFT didn't calculate them, so one may still be lower."]}, "run_times": {"this_property": ["Our DFT code, r²SCAN+rVV10 single point with density of states (12 atoms, 5×5×5 k-mesh, 10×10×10 k-mesh for the density of states): 29 s on 16 vCPUs (Intel Xeon)."]}}